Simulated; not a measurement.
{"series": "A film of wurtzite Al₀.₆₇Sc₀.₃₃N (0001), 8 cation planes thick, at the polar bulk's lattice, between Pt(111) electrodes", "what_changes": "the interlayer, one plane thick, at the top face", "about": "These values are gathered from the members' own records, and the series may have further members that aren't given here. A pair of members is compared in the methods that have both. The methods disagree on it if two put it in opposite orders, each by more than any stated margin, and it's otherwise too close to tell if one is within that margin. Signs are counted likewise. A percentage is null where the mean size is within the margin. Agreement between methods doesn't show that they're right.", "quantities": [{"quantity": "the electron barrier at the top electrode, with the polarisation pointing towards it, with HSE06's band edges, in eV", "methods_and_checks": ["Each is a shorted, periodic stack at 0 K, relaxed in r²SCAN+rVV10 in VASP from one domain, with interfaces that the learned potential PET-MAD proposed. The other methods are single points on that structure. The electrodes are strained onto the film, by amounts and in cells that can differ between members. An alloy is one ordered arrangement. A stack with an electrode of pure Fe, Co or Ni has collinear spin, and any other has no spin, even if it's magnetic. A barrier is the distance from the Fermi level to the film's band edge, extrapolated to its outermost cations along the straight line of the electrostatic potential at its middle's atoms, whose slope is the field. In a polar (001) fluorite that line is fitted with a tail from each face, which falls to 31% a plane, so its field is the one that the middle would have without the faces' distortions. The values with HSE06's edges are r²SCAN+rVV10's, moved by HSE06's shift of the edge in the film's bulk, so for one bulk their changes are r²SCAN+rVV10's own. These ideal interfaces miss our marks against measured ones, which are rough, oxidised and full of defects. Our 52 barriers with HSE06's edges are a mean of 0.6 eV (28%) off, counting three that we couldn't calculate as wholly wrong, and their changes between electrodes 0.47 eV (94%), with 71% of signs right. In GaN the Fermi level always came out too near the valence band, by up to 1.2 eV. In our own tests, HSE06 in the whole stack differed from its edges alone by a mean of 0.15 eV, and by up to 0.7 (25%). An electrode twice as thick moved two stacks' barriers by up to 0.07 eV (3%), and Quantum ESPRESSO matched VASP's PBEsol barriers to a mean of 0.01 eV (under 1%). Faces of nearly the same energy can have very different barriers, and the search can miss a lower one. Between HfO₂, Hf₀.₅Zr₀.₅O₂ and ZrO₂ on one electrode, beyond the usual shift between those films, 30% of the barriers differed by over 0.25 eV (14% of their mean), and the worst by 2.5 eV, which can reverse the change on switching. So such a difference may come from the face that was found, and not from the film or electrode."], "members": [{"member": "Al in place of all the outermost cations", "HSE06's edges on r²SCAN+rVV10's line-up": 2.26}, {"member": "Al in place of the metal of the electrode's first plane", "note": "It has doubts on a distorted electrode.", "HSE06's edges on r²SCAN+rVV10's line-up": 1.72}, {"member": "Ga in place of all the outermost cations", "HSE06's edges on r²SCAN+rVV10's line-up": 2.63}, {"member": "Hf in place of all the outermost cations", "note": "The film is reconstructed at the face that the polarisation points away from, which can move a barrier by several tenths of an eV.", "HSE06's edges on r²SCAN+rVV10's line-up": 1.34}, {"member": "In in place of all the outermost cations", "note": "It has doubts on carriers that may spill into the film in r²SCAN+rVV10. ", "HSE06's edges on r²SCAN+rVV10's line-up": 3.7}, {"member": "Mo in place of the metal of the electrode's first plane", "note": "It has doubts on a distorted electrode.", "HSE06's edges on r²SCAN+rVV10's line-up": 1.83}, {"member": "Nb in place of the metal of the electrode's first plane", "note": "It has doubts on a distorted electrode.", "HSE06's edges on r²SCAN+rVV10's line-up": 2.02}, {"member": "Ru in place of the metal of the electrode's first plane", "note": "It has doubts on a distorted electrode.", "HSE06's edges on r²SCAN+rVV10's line-up": 2.18}, {"member": "Sc in place of all the outermost cations", "note": "It has doubts on a band edge that may pin a lower method.", "HSE06's edges on r²SCAN+rVV10's line-up": 3.41}, {"member": "Si in place of all the outermost cations", "note": "The film is reconstructed at both faces, which can move a barrier by several tenths of an eV. It has doubts on a distorted electrode.", "HSE06's edges on r²SCAN+rVV10's line-up": 2.78}, {"member": "Ta in place of the metal of the electrode's first plane", "note": "It has doubts on a distorted electrode.", "HSE06's edges on r²SCAN+rVV10's line-up": 2.16}, {"member": "Ti in place of the metal of the electrode's first plane", "note": "It has doubts on a distorted electrode.", "HSE06's edges on r²SCAN+rVV10's line-up": 1.19}, {"member": "W in place of the metal of the electrode's first plane", "note": "It has doubts on a distorted electrode.", "HSE06's edges on r²SCAN+rVV10's line-up": 1.88}, {"member": "no change", "HSE06's edges on r²SCAN+rVV10's line-up": 2.56}]}, {"quantity": "the electron barrier at the top electrode, with the polarisation pointing towards it, in eV", "methods_and_checks": ["Each is a shorted, periodic stack at 0 K, relaxed in r²SCAN+rVV10 in VASP from one domain, with interfaces that the learned potential PET-MAD proposed. The other methods are single points on that structure. The electrodes are strained onto the film, by amounts and in cells that can differ between members. An alloy is one ordered arrangement. A stack with an electrode of pure Fe, Co or Ni has collinear spin, and any other has no spin, even if it's magnetic. A barrier is the distance from the Fermi level to the film's band edge, extrapolated to its outermost cations along the straight line of the electrostatic potential at its middle's atoms, whose slope is the field. In a polar (001) fluorite that line is fitted with a tail from each face, which falls to 31% a plane, so its field is the one that the middle would have without the faces' distortions. These ideal interfaces miss our marks against measured ones, which are rough, oxidised and full of defects. Our 52 barriers with HSE06's edges are a mean of 0.6 eV (28%) off, counting three that we couldn't calculate as wholly wrong, and their changes between electrodes 0.47 eV (94%), with 71% of signs right. In GaN the Fermi level always came out too near the valence band, by up to 1.2 eV. In our own tests, HSE06 in the whole stack differed from its edges alone by a mean of 0.15 eV, and by up to 0.7 (25%). An electrode twice as thick moved two stacks' barriers by up to 0.07 eV (3%), and Quantum ESPRESSO matched VASP's PBEsol barriers to a mean of 0.01 eV (under 1%). Faces of nearly the same energy can have very different barriers, and the search can miss a lower one. Between HfO₂, Hf₀.₅Zr₀.₅O₂ and ZrO₂ on one electrode, beyond the usual shift between those films, 30% of the barriers differed by over 0.25 eV (14% of their mean), and the worst by 2.5 eV, which can reverse the change on switching. So such a difference may come from the face that was found, and not from the film or electrode."], "members": [{"member": "Al in place of all the outermost cations", "r²SCAN+rVV10": 1.92, "PBEsol": 1.59, "LDA": 1.53, "RPBE": 1.69, "TASK": 2.41}, {"member": "Al in place of the metal of the electrode's first plane", "note": "It has doubts on a distorted electrode.", "r²SCAN+rVV10": 1.38, "PBEsol": 1.09, "LDA": 1.03, "RPBE": 1.22, "TASK": 1.77}, {"member": "Ga in place of all the outermost cations", "r²SCAN+rVV10": 2.29, "PBEsol": 1.92, "LDA": 1.87, "RPBE": 2.02}, {"member": "Hf in place of all the outermost cations", "note": "The film is reconstructed at the face that the polarisation points away from, which can move a barrier by several tenths of an eV.", "r²SCAN+rVV10": 1.0, "PBEsol": 0.75, "RPBE": 0.83, "TASK": 1.38}, {"member": "In in place of all the outermost cations", "note": "It has doubts on carriers that may spill into the film in r²SCAN+rVV10. ", "r²SCAN+rVV10": 3.36, "PBEsol": 2.88, "LDA": 2.83, "RPBE": 3.01}, {"member": "Mo in place of the metal of the electrode's first plane", "note": "It has doubts on a distorted electrode.", "r²SCAN+rVV10": 1.49, "PBEsol": 1.21, "LDA": 1.16, "RPBE": 1.32, "TASK": 1.87}, {"member": "Nb in place of the metal of the electrode's first plane", "note": "It has doubts on a distorted electrode.", "r²SCAN+rVV10": 1.68, "PBEsol": 1.38, "LDA": 1.32, "RPBE": 1.5, "TASK": 2.05}, {"member": "Ru in place of the metal of the electrode's first plane", "note": "It has doubts on a distorted electrode.", "r²SCAN+rVV10": 1.85, "PBEsol": 1.52, "LDA": 1.47, "RPBE": 1.63, "TASK": 2.27}, {"member": "Sc in place of all the outermost cations", "note": "It has doubts on a band edge that may pin a lower method.", "r²SCAN+rVV10": 3.07, "PBEsol": 2.65, "LDA": 2.59, "RPBE": 2.76, "TASK": 3.64}, {"member": "Si in place of all the outermost cations", "note": "The film is reconstructed at both faces, which can move a barrier by several tenths of an eV. It has doubts on a distorted electrode.", "r²SCAN+rVV10": 2.45, "PBEsol": 2.09, "LDA": 2.04, "RPBE": 2.19, "TASK": 2.94}, {"member": "Ta in place of the metal of the electrode's first plane", "note": "It has doubts on a distorted electrode.", "r²SCAN+rVV10": 1.82, "PBEsol": 1.51, "LDA": 1.45, "RPBE": 1.63, "TASK": 2.2}, {"member": "Ti in place of the metal of the electrode's first plane", "note": "It has doubts on a distorted electrode.", "r²SCAN+rVV10": 0.85, "PBEsol": 0.61, "LDA": 0.56, "TASK": 1.22}, {"member": "W in place of the metal of the electrode's first plane", "note": "It has doubts on a distorted electrode.", "r²SCAN+rVV10": 1.54, "PBEsol": 1.25, "LDA": 1.2, "RPBE": 1.37, "TASK": 1.93}, {"member": "no change", "r²SCAN+rVV10": 2.22, "PBEsol": 1.88, "LDA": 1.83, "RPBE": 1.98, "TASK": 2.73}]}, {"quantity": "the electron barrier at the top electrode, with the polarisation pointing away from it, with HSE06's band edges, in eV", "methods_and_checks": ["Each is a shorted, periodic stack at 0 K, relaxed in r²SCAN+rVV10 in VASP from one domain, with interfaces that the learned potential PET-MAD proposed. The other methods are single points on that structure. The electrodes are strained onto the film, by amounts and in cells that can differ between members. An alloy is one ordered arrangement. A stack with an electrode of pure Fe, Co or Ni has collinear spin, and any other has no spin, even if it's magnetic. A barrier is the distance from the Fermi level to the film's band edge, extrapolated to its outermost cations along the straight line of the electrostatic potential at its middle's atoms, whose slope is the field. In a polar (001) fluorite that line is fitted with a tail from each face, which falls to 31% a plane, so its field is the one that the middle would have without the faces' distortions. The values with HSE06's edges are r²SCAN+rVV10's, moved by HSE06's shift of the edge in the film's bulk, so for one bulk their changes are r²SCAN+rVV10's own. These ideal interfaces miss our marks against measured ones, which are rough, oxidised and full of defects. Our 52 barriers with HSE06's edges are a mean of 0.6 eV (28%) off, counting three that we couldn't calculate as wholly wrong, and their changes between electrodes 0.47 eV (94%), with 71% of signs right. In GaN the Fermi level always came out too near the valence band, by up to 1.2 eV. In our own tests, HSE06 in the whole stack differed from its edges alone by a mean of 0.15 eV, and by up to 0.7 (25%). An electrode twice as thick moved two stacks' barriers by up to 0.07 eV (3%), and Quantum ESPRESSO matched VASP's PBEsol barriers to a mean of 0.01 eV (under 1%). Faces of nearly the same energy can have very different barriers, and the search can miss a lower one. Between HfO₂, Hf₀.₅Zr₀.₅O₂ and ZrO₂ on one electrode, beyond the usual shift between those films, 30% of the barriers differed by over 0.25 eV (14% of their mean), and the worst by 2.5 eV, which can reverse the change on switching. So such a difference may come from the face that was found, and not from the film or electrode."], "members": [{"member": "Al in place of all the outermost cations", "HSE06's edges on r²SCAN+rVV10's line-up": 2.3}, {"member": "Al in place of the metal of the electrode's first plane", "note": "It has doubts on a distorted electrode.", "HSE06's edges on r²SCAN+rVV10's line-up": 2.5}, {"member": "Ga in place of all the outermost cations", "HSE06's edges on r²SCAN+rVV10's line-up": 1.97}, {"member": "Hf in place of all the outermost cations", "note": "The film is reconstructed at the face that the polarisation points away from, which can move a barrier by several tenths of an eV.", "HSE06's edges on r²SCAN+rVV10's line-up": 2.87}, {"member": "In in place of all the outermost cations", "note": "It has doubts on carriers that may spill into the film in r²SCAN+rVV10. ", "HSE06's edges on r²SCAN+rVV10's line-up": 2.86}, {"member": "Mg in place of all the outermost cations", "note": "Polarised upwards: Its middle is no longer one crystal: its layers differ, or its cells side by side do, as in domains. So no barrier or polarisation is given. The film is reconstructed at the face that the polarisation points towards, which can move a barrier by several tenths of an eV.", "HSE06's edges on r²SCAN+rVV10's line-up": 2.51}, {"member": "Mo in place of the metal of the electrode's first plane", "note": "It has doubts on a distorted electrode.", "HSE06's edges on r²SCAN+rVV10's line-up": 1.13}, {"member": "Nb in place of the metal of the electrode's first plane", "note": "It has doubts on a distorted electrode.", "HSE06's edges on r²SCAN+rVV10's line-up": 1.17}, {"member": "Ru in place of the metal of the electrode's first plane", "note": "It has doubts on a distorted electrode.", "HSE06's edges on r²SCAN+rVV10's line-up": 1.95}, {"member": "Sc in place of all the outermost cations", "note": "It has doubts on a band edge that may pin a lower method.", "HSE06's edges on r²SCAN+rVV10's line-up": 2.63}, {"member": "Si in place of all the outermost cations", "note": "The film is reconstructed at both faces, which can move a barrier by several tenths of an eV. It has doubts on a distorted electrode.", "HSE06's edges on r²SCAN+rVV10's line-up": 2.08}, {"member": "Ta in place of the metal of the electrode's first plane", "note": "It has doubts on a distorted electrode.", "HSE06's edges on r²SCAN+rVV10's line-up": 1.14}, {"member": "Ti in place of the metal of the electrode's first plane", "note": "It has doubts on a distorted electrode.", "HSE06's edges on r²SCAN+rVV10's line-up": 0.88}, {"member": "W in place of the metal of the electrode's first plane", "note": "It has doubts on a distorted electrode.", "HSE06's edges on r²SCAN+rVV10's line-up": 1.03}, {"member": "no change", "HSE06's edges on r²SCAN+rVV10's line-up": 2.21}]}, {"quantity": "the electron barrier at the top electrode, with the polarisation pointing away from it, in eV", "methods_and_checks": ["Each is a shorted, periodic stack at 0 K, relaxed in r²SCAN+rVV10 in VASP from one domain, with interfaces that the learned potential PET-MAD proposed. The other methods are single points on that structure. The electrodes are strained onto the film, by amounts and in cells that can differ between members. An alloy is one ordered arrangement. A stack with an electrode of pure Fe, Co or Ni has collinear spin, and any other has no spin, even if it's magnetic. A barrier is the distance from the Fermi level to the film's band edge, extrapolated to its outermost cations along the straight line of the electrostatic potential at its middle's atoms, whose slope is the field. In a polar (001) fluorite that line is fitted with a tail from each face, which falls to 31% a plane, so its field is the one that the middle would have without the faces' distortions. These ideal interfaces miss our marks against measured ones, which are rough, oxidised and full of defects. Our 52 barriers with HSE06's edges are a mean of 0.6 eV (28%) off, counting three that we couldn't calculate as wholly wrong, and their changes between electrodes 0.47 eV (94%), with 71% of signs right. In GaN the Fermi level always came out too near the valence band, by up to 1.2 eV. In our own tests, HSE06 in the whole stack differed from its edges alone by a mean of 0.15 eV, and by up to 0.7 (25%). An electrode twice as thick moved two stacks' barriers by up to 0.07 eV (3%), and Quantum ESPRESSO matched VASP's PBEsol barriers to a mean of 0.01 eV (under 1%). Faces of nearly the same energy can have very different barriers, and the search can miss a lower one. Between HfO₂, Hf₀.₅Zr₀.₅O₂ and ZrO₂ on one electrode, beyond the usual shift between those films, 30% of the barriers differed by over 0.25 eV (14% of their mean), and the worst by 2.5 eV, which can reverse the change on switching. So such a difference may come from the face that was found, and not from the film or electrode."], "members": [{"member": "Al in place of all the outermost cations", "r²SCAN+rVV10": 1.96, "PBEsol": 1.63, "LDA": 1.6, "RPBE": 1.73, "TASK": 2.47}, {"member": "Al in place of the metal of the electrode's first plane", "note": "It has doubts on a distorted electrode.", "r²SCAN+rVV10": 2.16, "PBEsol": 1.8, "LDA": 1.75, "RPBE": 1.92, "TASK": 2.66}, {"member": "Ga in place of all the outermost cations", "r²SCAN+rVV10": 1.63, "PBEsol": 1.33, "LDA": 1.3, "RPBE": 1.43}, {"member": "Hf in place of all the outermost cations", "note": "The film is reconstructed at the face that the polarisation points away from, which can move a barrier by several tenths of an eV.", "r²SCAN+rVV10": 2.53, "PBEsol": 2.13, "LDA": 2.08, "RPBE": 2.25, "TASK": 3.11}, {"member": "In in place of all the outermost cations", "note": "It has doubts on carriers that may spill into the film in r²SCAN+rVV10. ", "r²SCAN+rVV10": 2.52, "PBEsol": 2.09, "LDA": 2.06, "RPBE": 2.23}, {"member": "Mg in place of all the outermost cations", "note": "Polarised upwards: Its middle is no longer one crystal: its layers differ, or its cells side by side do, as in domains. So no barrier or polarisation is given. The film is reconstructed at the face that the polarisation points towards, which can move a barrier by several tenths of an eV.", "r²SCAN+rVV10": 2.17, "PBEsol": 1.78, "LDA": 1.74, "RPBE": 1.89, "TASK": 2.72}, {"member": "Mo in place of the metal of the electrode's first plane", "note": "It has doubts on a distorted electrode.", "r²SCAN+rVV10": 0.79, "PBEsol": 0.58, "LDA": 0.55, "TASK": 1.1}, {"member": "Nb in place of the metal of the electrode's first plane", "note": "It has doubts on a distorted electrode.", "r²SCAN+rVV10": 0.83, "PBEsol": 0.62, "LDA": 0.58, "TASK": 1.13}, {"member": "Ru in place of the metal of the electrode's first plane", "note": "It has doubts on a distorted electrode.", "r²SCAN+rVV10": 1.62, "PBEsol": 1.31, "LDA": 1.28, "RPBE": 1.42, "TASK": 2.01}, {"member": "Sc in place of all the outermost cations", "note": "It has doubts on a band edge that may pin a lower method.", "r²SCAN+rVV10": 2.29, "PBEsol": 1.94, "LDA": 1.91, "RPBE": 2.05, "TASK": 2.77}, {"member": "Si in place of all the outermost cations", "note": "The film is reconstructed at both faces, which can move a barrier by several tenths of an eV. It has doubts on a distorted electrode.", "r²SCAN+rVV10": 1.74, "PBEsol": 1.43, "LDA": 1.39, "RPBE": 1.55, "TASK": 2.24}, {"member": "Ta in place of the metal of the electrode's first plane", "note": "It has doubts on a distorted electrode.", "r²SCAN+rVV10": 0.8, "LDA": 0.56, "TASK": 1.11}, {"member": "Ti in place of the metal of the electrode's first plane", "note": "It has doubts on a distorted electrode.", "r²SCAN+rVV10": 0.54, "PBEsol": 0.42, "LDA": 0.4, "RPBE": 0.49, "TASK": 0.73}, {"member": "W in place of the metal of the electrode's first plane", "note": "It has doubts on a distorted electrode.", "r²SCAN+rVV10": 0.69, "PBEsol": 0.49, "LDA": 0.47, "RPBE": 0.58, "TASK": 0.99}, {"member": "no change", "r²SCAN+rVV10": 1.87, "PBEsol": 1.55, "LDA": 1.52, "RPBE": 1.66, "TASK": 2.36}]}, {"quantity": "the upward polarisation in the film's middle, as a share of the bulk's at the same strain, after relaxing from the upward state", "methods_and_checks": ["Each is a shorted, periodic stack at 0 K, relaxed in r²SCAN+rVV10 in VASP from one domain, with interfaces that the learned potential PET-MAD proposed. The other methods are single points on that structure. The electrodes are strained onto the film, by amounts and in cells that can differ between members. An alloy is one ordered arrangement. A stack with an electrode of pure Fe, Co or Ni has collinear spin, and any other has no spin, even if it's magnetic. The barriers' changes on switching also miss our mark. Eight are a mean of 0.7 eV (130%) from measured ones, which is worse than guessing no change. SrRuO₃'s screening length on BaTiO₃ is 2.1 and 3.4 times two measured ones. An electrode twice as thick moved two stacks' changes by 0.05 eV (14 and 10%). Faces of nearly the same energy can have very different barriers, and the search can miss a lower one. Between HfO₂, Hf₀.₅Zr₀.₅O₂ and ZrO₂ on one electrode, beyond the usual shift between those films, 30% of the barriers differed by over 0.25 eV (14% of their mean), and the worst by 2.5 eV, which can reverse the change on switching. So such a difference may come from the face that was found, and not from the film or electrode."], "members": [{"member": "Al in place of all the outermost cations", "r²SCAN+rVV10": 1.0}, {"member": "Al in place of the metal of the electrode's first plane", "note": "It has doubts on a distorted electrode.", "r²SCAN+rVV10": 0.98}, {"member": "Ga in place of all the outermost cations", "r²SCAN+rVV10": 1.01}, {"member": "Hf in place of all the outermost cations", "note": "The film is reconstructed at the face that the polarisation points away from, which can move a barrier by several tenths of an eV.", "r²SCAN+rVV10": 0.95}, {"member": "In in place of all the outermost cations", "note": "It has doubts on carriers that may spill into the film in r²SCAN+rVV10. ", "r²SCAN+rVV10": 1.06}, {"member": "Mg in place of all the outermost cations", "note": "Polarised upwards: Its middle is no longer one crystal: its layers differ, or its cells side by side do, as in domains. So no barrier or polarisation is given. The film is reconstructed at the face that the polarisation points towards, which can move a barrier by several tenths of an eV."}, {"member": "Mo in place of the metal of the electrode's first plane", "note": "It has doubts on a distorted electrode.", "r²SCAN+rVV10": 0.98}, {"member": "Nb in place of the metal of the electrode's first plane", "note": "It has doubts on a distorted electrode.", "r²SCAN+rVV10": 0.99}, {"member": "Ru in place of the metal of the electrode's first plane", "note": "It has doubts on a distorted electrode.", "r²SCAN+rVV10": 1.0}, {"member": "Sc in place of all the outermost cations", "note": "It has doubts on a band edge that may pin a lower method.", "r²SCAN+rVV10": 1.05}, {"member": "Si in place of all the outermost cations", "note": "The film is reconstructed at both faces, which can move a barrier by several tenths of an eV. It has doubts on a distorted electrode.", "r²SCAN+rVV10": 1.02}, {"member": "Ta in place of the metal of the electrode's first plane", "note": "It has doubts on a distorted electrode.", "r²SCAN+rVV10": 1.0}, {"member": "Ti in place of the metal of the electrode's first plane", "note": "It has doubts on a distorted electrode.", "r²SCAN+rVV10": 0.95}, {"member": "W in place of the metal of the electrode's first plane", "note": "It has doubts on a distorted electrode.", "r²SCAN+rVV10": 0.99}, {"member": "no change", "r²SCAN+rVV10": 1.02}]}, {"quantity": "the downward polarisation in the film's middle, as a share of the bulk's at the same strain, after relaxing from the downward state", "methods_and_checks": ["Each is a shorted, periodic stack at 0 K, relaxed in r²SCAN+rVV10 in VASP from one domain, with interfaces that the learned potential PET-MAD proposed. The other methods are single points on that structure. The electrodes are strained onto the film, by amounts and in cells that can differ between members. An alloy is one ordered arrangement. A stack with an electrode of pure Fe, Co or Ni has collinear spin, and any other has no spin, even if it's magnetic. The barriers' changes on switching also miss our mark. Eight are a mean of 0.7 eV (130%) from measured ones, which is worse than guessing no change. SrRuO₃'s screening length on BaTiO₃ is 2.1 and 3.4 times two measured ones. An electrode twice as thick moved two stacks' changes by 0.05 eV (14 and 10%). Faces of nearly the same energy can have very different barriers, and the search can miss a lower one. Between HfO₂, Hf₀.₅Zr₀.₅O₂ and ZrO₂ on one electrode, beyond the usual shift between those films, 30% of the barriers differed by over 0.25 eV (14% of their mean), and the worst by 2.5 eV, which can reverse the change on switching. So such a difference may come from the face that was found, and not from the film or electrode."], "members": [{"member": "Al in place of all the outermost cations", "r²SCAN+rVV10": 1.01}, {"member": "Al in place of the metal of the electrode's first plane", "note": "It has doubts on a distorted electrode.", "r²SCAN+rVV10": 1.01}, {"member": "Ga in place of all the outermost cations", "r²SCAN+rVV10": 1.03}, {"member": "Hf in place of all the outermost cations", "note": "The film is reconstructed at the face that the polarisation points away from, which can move a barrier by several tenths of an eV.", "r²SCAN+rVV10": 0.96}, {"member": "In in place of all the outermost cations", "note": "It has doubts on carriers that may spill into the film in r²SCAN+rVV10. ", "r²SCAN+rVV10": 0.97}, {"member": "Mg in place of all the outermost cations", "note": "Polarised upwards: Its middle is no longer one crystal: its layers differ, or its cells side by side do, as in domains. So no barrier or polarisation is given. The film is reconstructed at the face that the polarisation points towards, which can move a barrier by several tenths of an eV.", "r²SCAN+rVV10": 1.0}, {"member": "Mo in place of the metal of the electrode's first plane", "note": "It has doubts on a distorted electrode.", "r²SCAN+rVV10": 1.07}, {"member": "Nb in place of the metal of the electrode's first plane", "note": "It has doubts on a distorted electrode.", "r²SCAN+rVV10": 1.07}, {"member": "Ru in place of the metal of the electrode's first plane", "note": "It has doubts on a distorted electrode.", "r²SCAN+rVV10": 1.03}, {"member": "Sc in place of all the outermost cations", "note": "It has doubts on a band edge that may pin a lower method.", "r²SCAN+rVV10": 0.98}, {"member": "Si in place of all the outermost cations", "note": "The film is reconstructed at both faces, which can move a barrier by several tenths of an eV. It has doubts on a distorted electrode.", "r²SCAN+rVV10": 1.01}, {"member": "Ta in place of the metal of the electrode's first plane", "note": "It has doubts on a distorted electrode.", "r²SCAN+rVV10": 1.07}, {"member": "Ti in place of the metal of the electrode's first plane", "note": "It has doubts on a distorted electrode.", "r²SCAN+rVV10": 1.08}, {"member": "W in place of the metal of the electrode's first plane", "note": "It has doubts on a distorted electrode.", "r²SCAN+rVV10": 1.08}]}, {"quantity": "the top electrode's electron barrier with the polarisation pointing away from it, less that with it pointing towards it, in eV", "methods_and_checks": ["Each is a shorted, periodic stack at 0 K, relaxed in r²SCAN+rVV10 in VASP from one domain, with interfaces that the learned potential PET-MAD proposed. The other methods are single points on that structure. The electrodes are strained onto the film, by amounts and in cells that can differ between members. An alloy is one ordered arrangement. A stack with an electrode of pure Fe, Co or Ni has collinear spin, and any other has no spin, even if it's magnetic. A barrier is the distance from the Fermi level to the film's band edge, extrapolated to its outermost cations along the straight line of the electrostatic potential at its middle's atoms, whose slope is the field. In a polar (001) fluorite that line is fitted with a tail from each face, which falls to 31% a plane, so its field is the one that the middle would have without the faces' distortions. A cubic electrode on a perovskite starts from one registry in both polarities, and otherwise each polarity has its own lowest interfaces. A change in their bonding can outweigh the imperfect screening, and reverse the sign. The barriers' changes on switching also miss our mark. Eight are a mean of 0.7 eV (130%) from measured ones, which is worse than guessing no change. SrRuO₃'s screening length on BaTiO₃ is 2.1 and 3.4 times two measured ones. An electrode twice as thick moved two stacks' changes by 0.05 eV (14 and 10%). Faces of nearly the same energy can have very different barriers, and the search can miss a lower one. Between HfO₂, Hf₀.₅Zr₀.₅O₂ and ZrO₂ on one electrode, beyond the usual shift between those films, 30% of the barriers differed by over 0.25 eV (14% of their mean), and the worst by 2.5 eV, which can reverse the change on switching. So such a difference may come from the face that was found, and not from the film or electrode."], "members": [{"member": "Al in place of all the outermost cations"}, {"member": "Al in place of the metal of the electrode's first plane", "note": "It has doubts on a distorted electrode.", "LDA": 0.72, "TASK": 0.88}, {"member": "Ga in place of all the outermost cations"}, {"member": "Hf in place of all the outermost cations", "note": "The film is reconstructed at the face that the polarisation points away from, which can move a barrier by several tenths of an eV.", "r²SCAN+rVV10": 1.52, "PBEsol": 1.38, "LDA": 1.37, "RPBE": 1.42, "TASK": 1.73}, {"member": "In in place of all the outermost cations", "note": "It has doubts on carriers that may spill into the film in r²SCAN+rVV10. ", "r²SCAN+rVV10": -0.84, "PBEsol": -0.79}, {"member": "Mo in place of the metal of the electrode's first plane", "note": "It has doubts on a distorted electrode.", "PBEsol": -0.63, "LDA": -0.61, "TASK": -0.77}, {"member": "Nb in place of the metal of the electrode's first plane", "note": "It has doubts on a distorted electrode.", "r²SCAN+rVV10": -0.85, "PBEsol": -0.76, "LDA": -0.74, "TASK": -0.92}, {"member": "Ru in place of the metal of the electrode's first plane", "note": "It has doubts on a distorted electrode.", "r²SCAN+rVV10": -0.23, "PBEsol": -0.21, "LDA": -0.19, "RPBE": -0.2, "TASK": -0.26}, {"member": "Sc in place of all the outermost cations", "note": "It has doubts on a band edge that may pin a lower method."}, {"member": "Si in place of all the outermost cations", "note": "The film is reconstructed at both faces, which can move a barrier by several tenths of an eV. It has doubts on a distorted electrode."}, {"member": "Ta in place of the metal of the electrode's first plane", "note": "It has doubts on a distorted electrode.", "r²SCAN+rVV10": -1.02, "PBEsol": -0.92, "LDA": -0.89, "RPBE": -0.95, "TASK": -1.09}, {"member": "Ti in place of the metal of the electrode's first plane", "note": "It has doubts on a distorted electrode.", "r²SCAN+rVV10": -0.31, "PBEsol": -0.19, "RPBE": -0.22, "TASK": -0.49}, {"member": "W in place of the metal of the electrode's first plane", "note": "It has doubts on a distorted electrode.", "r²SCAN+rVV10": -0.86, "PBEsol": -0.76, "LDA": -0.74, "RPBE": -0.79, "TASK": -0.94}, {"member": "no change", "r²SCAN+rVV10": -0.35, "PBEsol": -0.33, "LDA": -0.31, "RPBE": -0.33, "TASK": -0.37}]}, {"quantity": "the top electrode's effective screening length, in Å", "methods_and_checks": ["Each is a shorted, periodic stack at 0 K, relaxed in r²SCAN+rVV10 in VASP from one domain, with interfaces that the learned potential PET-MAD proposed. The other methods are single points on that structure. The electrodes are strained onto the film, by amounts and in cells that can differ between members. An alloy is one ordered arrangement. A stack with an electrode of pure Fe, Co or Ni has collinear spin, and any other has no spin, even if it's magnetic. A barrier is the distance from the Fermi level to the film's band edge, extrapolated to its outermost cations along the straight line of the electrostatic potential at its middle's atoms, whose slope is the field. In a polar (001) fluorite that line is fitted with a tail from each face, which falls to 31% a plane, so its field is the one that the middle would have without the faces' distortions. The effective screening length is ε₀ times the barrier's change on switching, over the displacement field's. A cubic electrode on a perovskite starts from one registry in both polarities, and otherwise each polarity has its own lowest interfaces. A change in their bonding can outweigh the imperfect screening, and reverse the sign. The barriers' changes on switching also miss our mark. Eight are a mean of 0.7 eV (130%) from measured ones, which is worse than guessing no change. SrRuO₃'s screening length on BaTiO₃ is 2.1 and 3.4 times two measured ones. An electrode twice as thick moved two stacks' changes by 0.05 eV (14 and 10%). Faces of nearly the same energy can have very different barriers, and the search can miss a lower one. Between HfO₂, Hf₀.₅Zr₀.₅O₂ and ZrO₂ on one electrode, beyond the usual shift between those films, 30% of the barriers differed by over 0.25 eV (14% of their mean), and the worst by 2.5 eV, which can reverse the change on switching. So such a difference may come from the face that was found, and not from the film or electrode."], "members": [{"member": "Al in place of all the outermost cations"}, {"member": "Al in place of the metal of the electrode's first plane", "note": "It has doubts on a distorted electrode.", "r²SCAN+rVV10": 0.033}, {"member": "Ga in place of all the outermost cations"}, {"member": "Hf in place of all the outermost cations", "note": "The film is reconstructed at the face that the polarisation points away from, which can move a barrier by several tenths of an eV.", "r²SCAN+rVV10": 0.068}, {"member": "In in place of all the outermost cations", "note": "It has doubts on carriers that may spill into the film in r²SCAN+rVV10. ", "r²SCAN+rVV10": -0.034}, {"member": "Mo in place of the metal of the electrode's first plane", "note": "It has doubts on a distorted electrode."}, {"member": "Nb in place of the metal of the electrode's first plane", "note": "It has doubts on a distorted electrode.", "r²SCAN+rVV10": -0.034}, {"member": "Ru in place of the metal of the electrode's first plane", "note": "It has doubts on a distorted electrode.", "r²SCAN+rVV10": -0.009}, {"member": "Sc in place of all the outermost cations", "note": "It has doubts on a band edge that may pin a lower method."}, {"member": "Si in place of all the outermost cations", "note": "The film is reconstructed at both faces, which can move a barrier by several tenths of an eV. It has doubts on a distorted electrode."}, {"member": "Ta in place of the metal of the electrode's first plane", "note": "It has doubts on a distorted electrode."}, {"member": "Ti in place of the metal of the electrode's first plane", "note": "It has doubts on a distorted electrode.", "r²SCAN+rVV10": -0.013}, {"member": "W in place of the metal of the electrode's first plane", "note": "It has doubts on a distorted electrode.", "r²SCAN+rVV10": -0.034}, {"member": "no change", "r²SCAN+rVV10": -0.014}]}, {"quantity": "the built-in voltage, as the top's electron barrier less the bottom's at no displacement field, in V", "methods_and_checks": ["Each is a shorted, periodic stack at 0 K, relaxed in r²SCAN+rVV10 in VASP from one domain, with interfaces that the learned potential PET-MAD proposed. The other methods are single points on that structure. The electrodes are strained onto the film, by amounts and in cells that can differ between members. An alloy is one ordered arrangement. A stack with an electrode of pure Fe, Co or Ni has collinear spin, and any other has no spin, even if it's magnetic. A barrier is the distance from the Fermi level to the film's band edge, extrapolated to its outermost cations along the straight line of the electrostatic potential at its middle's atoms, whose slope is the field. In a polar (001) fluorite that line is fitted with a tail from each face, which falls to 31% a plane, so its field is the one that the middle would have without the faces' distortions. The four built-in voltages that we checked against measurements were a mean of 1.3 V (about 190%) off, and two had the wrong sign. Faces of nearly the same energy can have very different barriers, and the search can miss a lower one. Between HfO₂, Hf₀.₅Zr₀.₅O₂ and ZrO₂ on one electrode, beyond the usual shift between those films, 30% of the barriers differed by over 0.25 eV (14% of their mean), and the worst by 2.5 eV, which can reverse the change on switching. So such a difference may come from the face that was found, and not from the film or electrode."], "members": [{"member": "Al in place of all the outermost cations"}, {"member": "Al in place of the metal of the electrode's first plane", "note": "It has doubts on a distorted electrode.", "r²SCAN+rVV10": -0.21, "PBEsol": -0.22, "LDA": -0.23, "RPBE": -0.2, "TASK": -0.27}, {"member": "Ga in place of all the outermost cations"}, {"member": "Hf in place of all the outermost cations", "note": "The film is reconstructed at the face that the polarisation points away from, which can move a barrier by several tenths of an eV.", "r²SCAN+rVV10": 0.0}, {"member": "In in place of all the outermost cations", "note": "It has doubts on carriers that may spill into the film in r²SCAN+rVV10. ", "r²SCAN+rVV10": 0.88, "PBEsol": 0.77, "LDA": 0.77, "RPBE": 0.8}, {"member": "Mo in place of the metal of the electrode's first plane", "note": "It has doubts on a distorted electrode.", "r²SCAN+rVV10": -0.86, "PBEsol": -0.79, "LDA": -0.79, "RPBE": -0.79, "TASK": -1.0}, {"member": "Nb in place of the metal of the electrode's first plane", "note": "It has doubts on a distorted electrode.", "r²SCAN+rVV10": -0.76, "TASK": -0.91}, {"member": "Ru in place of the metal of the electrode's first plane", "note": "It has doubts on a distorted electrode.", "r²SCAN+rVV10": -0.29, "PBEsol": -0.28, "LDA": -0.28, "RPBE": -0.28, "TASK": -0.37}, {"member": "Sc in place of all the outermost cations", "note": "It has doubts on a band edge that may pin a lower method.", "r²SCAN+rVV10": 0.62, "RPBE": 0.58}, {"member": "Si in place of all the outermost cations", "note": "The film is reconstructed at both faces, which can move a barrier by several tenths of an eV. It has doubts on a distorted electrode."}, {"member": "Ta in place of the metal of the electrode's first plane", "note": "It has doubts on a distorted electrode.", "r²SCAN+rVV10": -0.72, "PBEsol": -0.67, "LDA": -0.67, "TASK": -0.86}, {"member": "Ti in place of the metal of the electrode's first plane", "note": "It has doubts on a distorted electrode.", "r²SCAN+rVV10": -1.25, "PBEsol": -1.13, "LDA": -1.12, "RPBE": -1.14, "TASK": -1.45}, {"member": "W in place of the metal of the electrode's first plane", "note": "It has doubts on a distorted electrode.", "r²SCAN+rVV10": -0.89, "PBEsol": -0.82, "LDA": -0.81, "RPBE": -0.81, "TASK": -1.03}]}, {"quantity": "the energy polarised upwards less downwards, in J/m²", "methods_and_checks": ["Each is a shorted, periodic stack at 0 K, relaxed in r²SCAN+rVV10 in VASP from one domain, with interfaces that the learned potential PET-MAD proposed. The other methods are single points on that structure. The electrodes are strained onto the film, by amounts and in cells that can differ between members. An alloy is one ordered arrangement. A stack with an electrode of pure Fe, Co or Ni has collinear spin, and any other has no spin, even if it's magnetic. These energies have no measured values to be checked against. Faces of nearly the same energy can have very different barriers, and the search can miss a lower one. Between HfO₂, Hf₀.₅Zr₀.₅O₂ and ZrO₂ on one electrode, beyond the usual shift between those films, 30% of the barriers differed by over 0.25 eV (14% of their mean), and the worst by 2.5 eV, which can reverse the change on switching. So such a difference may come from the face that was found, and not from the film or electrode."], "members": [{"member": "Al in place of all the outermost cations", "r²SCAN+rVV10": 0.14, "PBEsol": 0.13, "LDA": 0.13, "RPBE": 0.11}, {"member": "Al in place of the metal of the electrode's first plane", "note": "It has doubts on a distorted electrode.", "r²SCAN+rVV10": 4.05, "PBEsol": 3.64, "LDA": 3.66, "RPBE": 3.93}, {"member": "Ga in place of all the outermost cations", "r²SCAN+rVV10": -0.62, "PBEsol": -0.54, "LDA": -0.54}, {"member": "Hf in place of all the outermost cations", "note": "The film is reconstructed at the face that the polarisation points away from, which can move a barrier by several tenths of an eV.", "r²SCAN+rVV10": -0.83, "PBEsol": -0.88, "LDA": -1.07}, {"member": "In in place of all the outermost cations", "note": "It has doubts on carriers that may spill into the film in r²SCAN+rVV10. ", "r²SCAN+rVV10": -1.69, "PBEsol": -1.5, "LDA": -1.57, "RPBE": -1.42}, {"member": "Mo in place of the metal of the electrode's first plane", "note": "It has doubts on a distorted electrode.", "r²SCAN+rVV10": 2.31, "PBEsol": 2.4, "LDA": 2.43, "RPBE": 2.3}, {"member": "Nb in place of the metal of the electrode's first plane", "note": "It has doubts on a distorted electrode.", "r²SCAN+rVV10": 2.58, "PBEsol": 2.62, "LDA": 2.67, "RPBE": 2.5}, {"member": "Ru in place of the metal of the electrode's first plane", "note": "It has doubts on a distorted electrode.", "r²SCAN+rVV10": 1.39, "PBEsol": 1.36, "LDA": 1.39, "RPBE": 1.36}, {"member": "Sc in place of all the outermost cations", "note": "It has doubts on a band edge that may pin a lower method.", "LDA": -0.55, "RPBE": -0.81}, {"member": "Si in place of all the outermost cations", "note": "The film is reconstructed at both faces, which can move a barrier by several tenths of an eV. It has doubts on a distorted electrode.", "r²SCAN+rVV10": 0.56, "PBEsol": 0.55, "LDA": 0.54}, {"member": "Ta in place of the metal of the electrode's first plane", "note": "It has doubts on a distorted electrode.", "r²SCAN+rVV10": 2.34, "PBEsol": 2.4, "LDA": 2.46, "RPBE": 2.24}, {"member": "Ti in place of the metal of the electrode's first plane", "note": "It has doubts on a distorted electrode.", "r²SCAN+rVV10": 2.85, "PBEsol": 2.92, "LDA": 2.89, "RPBE": 3.06}, {"member": "W in place of the metal of the electrode's first plane", "note": "It has doubts on a distorted electrode.", "r²SCAN+rVV10": 2.11, "PBEsol": 2.2, "LDA": 2.24, "RPBE": 2.08}]}]}